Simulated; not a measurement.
{"film": "amorphous In–Ga–Zn oxide (In:Ga:Zn = 5:1:6)", "defect": "an oxygen vacancy", "method": "Plane-wave PAW DFT in VASP 6.6.1, with the potentials In_d, Ga_d_GW, Zn, O and H, at 450 eV, in a periodic amorphous cell of about 72 metal atoms, made self-consistent at the one k-point (¼, ¼, ¼). Each run begins with a rough one in PBEsol, which in a charged cell gives a BRMIX warning, as it starts from neutral atoms. Every run is a single point at a structure that r²SCAN relaxed in our DFT code, in a cell that a learned potential had quenched. A defect's structure is a minimum from a search about one site. It needn't be the lowest there, nor its charge the stable one. The cell has one defect for about 100 O, and a uniform background cancels any charge. Its O are matched to the perfect film's by the least movement, which also names any vacant site, and a distance from the defect is from the nearest of that site and its H. r²SCAN and LAK are meta-GGAs, and HSE06 is a screened hybrid. A quadrupole coupling, as NMR sees it, is C_Q = eQV_zz/h, where V_zz is the largest principal value in size of the electric field gradient at the nucleus, with the atoms at rest and no spin. η is that tensor's asymmetry, from 0 to 1, and near 1 the sign of C_Q means little. Q is 2.85783 for ²H, −25.58 for ¹⁷O, 772 for ¹¹⁵In, 107 for ⁷¹Ga and 122 for ⁶⁷Zn, in mb (Pyykkö, Mol. Phys. 116, 1328, 2018), the last good to 8%. The cores are frozen, so their polarisation is left out. The atoms described are any H, any hydroxyl's O, the nearest metal to any H on metal and, where electrons are trapped, the nearby metal or pair of metals whose spheres gain most s electrons in r²SCAN. Beside an H, those must also match the metals that hold the electrons in our DFT code. If that leaves no O or no metal, the most changed one is added, which is that within 4 Å whose 1s level the defect moves most, up or down. In, Ga and Zn count as bonded to O within 2.65, 2.35 and 2.5 Å, and to H within 2.45, 2.2 and 2.25, and H to O within 1.3.", "film's_making": "The film is modelled by 7 cubic, periodic and stoichiometric cells of 162 atoms, with no surface and no hydrogen of their own. A learned potential cooled each from a melt, at 10 K/ps from 1,900 to 700 K, at no pressure. 1 more of this film's cells was dropped for beginning to crystallise. r²SCAN relaxed the cells to zero pressure, though a cube keeps a shear stress of about 1 GPa, and aged them: it put a vacancy (neutral, and +2) or a proton at each O, or a hydride beside each metal atom, relaxed, undid that and relaxed again, and kept any form that was over 0.04 eV lower with no O–O or metal–metal bond. A wider search can still find lower ones. A sputtered or ALD film isn't made so, and its structure may differ.", "known_errors": "Against PySCF's r²SCAN with all electrons in 11 small molecules, the gradients at In, Ga and Zn were on average 10 to 12% too small with the usual potentials, and 2 to 4% with semicore ones, which free the next s and p shells. With either they were about 4% too small at O, and 3% too large at H. In four cells of amorphous InGaZnO₄, semicore potentials raised In's by 10%, Ga's by 9% and Zn's by 4%. No value here is corrected for that. In five defects' cells with the usual potentials, a cutoff of 600 eV or four k-points moved an element's in r²SCAN by under 1% on average. No larger cell was tried, and no second code has repeated a film.", "lab_check": "Against seven measured couplings of Zn, Ga and O in crystalline oxides and hydroxides, r²SCAN's median miss was 20%, which misses our bar of 15%, LAK's 20% and HSE06's 18%. r²SCAN's were 20 to 26% too small at three Ga, 43% at the one Zn, and up to 17% too large at three O. With semicore potentials, which we tried afterwards, its median miss was 18%. We found none at In or H, or in a film.", "series": "Quadrupole couplings: oxygen vacancies in amorphous In–Ga–Zn oxide (In:Ga:Zn = 5:1:6)", "cell": {"name": "cell 3, site 79", "atoms_with_no_defect": "In30 Ga6 Zn36 O90", "side_Å": 12.78, "film's_density_g/cm³": 6.14}, "charge": "0", "metals_about_the_vacant_site_in_the_perfect_film": "In2Zn2", "atoms_within_4_Å_of_the_defect_or_described_below,_by_their_numbers_in_this_cell,_xyz_in_Å": "the vacant site: 0.00 0.00 0.00; In 8: 0.97 -0.09 -1.33; Zn 39: -0.08 -1.66 0.77; Zn 65: 1.09 0.27 1.79; In 14: -1.00 2.03 -0.29; O 82: -0.10 1.96 1.58; O 145: 0.42 1.88 -1.80; O 89: -0.67 -2.61 -0.72; O 158: 1.79 -1.77 1.44; O 140: -2.95 1.44 0.01; O 72: 3.13 0.44 -0.99; O 92: -1.16 -2.21 2.37; O 117: 2.58 1.50 1.83; O 116: 1.55 -1.20 -2.94; Ga 31: -3.67 -0.21 -0.07; O 95: -3.16 -0.88 -1.74; O 93: 0.65 0.11 3.70; Zn 62: -2.38 -2.63 -1.50; Zn 71: 1.35 3.30 1.66", "about_this_form": ["In r²SCAN this form's highest filled level lies 0.3 to 0.7 eV under the conduction edge. "], "nuclei": [{"nucleus": "¹⁷O of atom 158", "is": "the most changed O within 4 Å", "neighbours_(and_how_many_O_each_metal_has)": "Zn at 2.00 Å (3 O), In at 2.09 Å (5 O), Zn at 2.17 Å (5 O), Zn at 2.19 Å (4 O)", "from_the_defect_Å": 2.9, "in_the_perfect_film": "Zn at 1.97 Å (4 O), Zn at 2.06 Å (5 O), In at 2.09 Å (6 O)", "moved_from_there_Å": 0.28, "in_the_perfect_film_in_r²SCAN": {"C_Q_MHz": 2.53, "η": 0.95}, "C_Q_MHz": {"r²SCAN": 5.17, "LAK": 4.78, "HSE06": 5.31}, "η": {"r²SCAN": 0.47, "LAK": 0.46, "HSE06": 0.48}}, {"nucleus": "¹¹⁵In of atom 8", "is": "a metal with a share of the trapped electrons", "neighbours": "O at 2.04, 2.10 and 2.25 Å; nearest metal Zn at 2.83 Å", "from_the_defect_Å": 1.65, "in_the_perfect_film": "O at 1.98, 2.02, 2.12 and 2.22 Å; nearest metal In at 3.15 Å", "moved_from_there_Å": 0.63, "s_electrons_gained_in_r²SCAN": 0.11, "in_the_perfect_film_in_r²SCAN": {"C_Q_MHz": -461, "η": 0.37}, "C_Q_MHz": {"r²SCAN": 310, "LAK": 315, "HSE06": 337}, "η": {"r²SCAN": 0.77, "LAK": 0.77, "HSE06": 0.73}}], "other_atoms_within_4_Å": {"columns": "the atom (and its neighbours), its distance from the defect in Å, C_Q in MHz in the perfect film in r²SCAN, the same here in r²SCAN, LAK and HSE06, and η here in r²SCAN", "rows": ["Zn 39 (3 O, was 4 O) 1.83 -19.8 27.5 27.4 27.9 0.91", "Zn 65 (4 O) 2.11 15.4 -7.3 -7.1 -7.1 0.68", "In 14 (4 O, was 5 O) 2.28 153 221 217 235 0.58", "O 82 (In2Zn2) 2.52 -2.98 -2.49 -2.28 -2.80 0.64", "O 145 (In2Zn) 2.64 5.42 5.42 4.97 5.65 0.56", "O 89 (Zn3) 2.78 -2.54 -2.93 -2.73 -3.05 0.93", "O 140 (InGaZn) 3.28 5.76 6.20 5.85 6.39 0.45", "O 72 (In3Ga) 3.31 2.75 2.32 2.16 2.39 0.40", "O 92 (InGaZn2) 3.44 1.24 -0.79 -0.83 -0.74 0.81", "O 117 (GaZn3) 3.50 -2.56 -2.36 -2.28 -2.50 0.73", "O 116 (In2Zn) 3.53 5.13 4.71 4.37 4.91 0.55", "Ga 31 (4 O) 3.67 31.2 32.4 32.3 33.3 0.02", "O 95 (InGaZn2) 3.71 3.28 3.59 3.40 3.69 0.37", "O 93 (InZn3) 3.76 -2.00 1.91 1.80 1.90 0.90", "Zn 62 (4 O) 3.85 -20.6 -19.6 -19.9 -20.4 0.95", "Zn 71 (5 O) 3.93 -25.5 -24.6 -25.0 -25.7 0.63"]}, "run_times": ["r²SCAN ground state, with core levels and field gradients, in VASP, 2 runs (161 to 162 atoms): 511 to 588 s each on 16 vCPUs (AMD EPYC).", "LAK ground state, with core levels and field gradients, in VASP (161 atoms): 661 s on 16 vCPUs (AMD EPYC).", "HSE06 ground state, with core levels and field gradients, in VASP (161 atoms): 3,805 s on 16 vCPUs (AMD EPYC)."]}